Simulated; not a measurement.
{"formula": "MgIr2Si", "space_group": "Cmcm", "property": "electric field gradients and quadrupole couplings", "method": {"name": "r²SCAN", "program": "dft", "known_error": "These runs use's own PAW data, which differ from the ground state's."}, "notes": ["The gradients are for atoms at rest. Vzz is the tensor's principal value of largest size. A coupling is the size of eQVzz/h, for the isotope's tabulated quadrupole moment Q (Stone, IAEA, INDC(NDS)-0833, 2021).", "Spin–orbit coupling is left out, which can move the gradients at and beside Ir. In our tests it moved some heavy elements' by next to nothing, and Bi's in Bi₂Se₃ by over half."], "caution": "Some of these results are doubtful; see the notes after them.", "structure": {"cell": {"a": 2.953, "b": 10.66, "c": 7.247}, "sites": [["Mg", "4c", 0, 0.0253, 0.25], ["Ir", "8f", 0, 0.364, 0.0299], ["Si", "4c", 0, 0.7594, 0.25]], "relaxed_in": "r²SCAN", "starting_structure": "a calculated one from the Open Quantum Materials Database"}, "values": {"sites": {"Mg": {"Vzz_1e21_V_per_m2": -1.02, "asymmetry": 0.41, "isotope": "25Mg", "quadrupole_coupling_size_MHz": 4.89, "highest_NQR_line_MHz": 1.42}, "Ir": {"Vzz_1e21_V_per_m2": 4.24, "asymmetry": 0.72, "Vzz_axis": "along a", "isotope": "191Ir", "quadrupole_coupling_size_MHz": 83.6, "highest_NQR_line_MHz": 45.3}, "Si": {"Vzz_1e21_V_per_m2": 3.3, "asymmetry": 0.82}}}, "ground_state": {"method": "r²SCAN", "program": "dft", "energy_above_hull_meV_per_atom": 61, "magnetic_order": "none"}, "notes_on_the_results": {"notes": ["By Löwdin's projections in the DFT code, Ir's d orbitals hold 8.27 electrons, and dxy + dx²−y² − (dxz + dyz)/2 − dz² is +0.08, with z along the axis of Vzz. These counts move charge from anions to cations, so they compare only between sites with like neighbours, and to about 0.03 electron. A positive imbalance makes Vzz more positive, but uneven p orbitals, which aren't counted, often outweigh it.", "The gradient at Ir is less sure than the known error says.", "At Mg and Si, a coarser mesh of k-points may change the gradient by up to a quarter, or by 0.04 × 10²¹ V/m² where it is small.", "Where the asymmetry is near 1, Vzz's sign and axis say little.", "The remaining notes are on the crystal's structure and ground state.", "Another structure of this formula, one from Alexandria in space group P4/mmm, lies 37 meV per atom below the crystal."]}, "run_times": {"this_property": ["r²SCAN single point with electric field gradients (8 atoms, 3,600 k-points): 2.2 min on 4 vCPUs (Intel Xeon).", "r²SCAN single point with electric field gradients on a coarser k-mesh as a check (8 atoms, 1,800 k-points): 1.8 min on 4 vCPUs (Intel Xeon).", "r²SCAN single point (8 atoms, 864 k-points): 60 s on 4 vCPUs (Intel Xeon).", "Together these used 20 vCPU-minutes."]}}